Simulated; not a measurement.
{"formula": "CsCuZrS3", "space_group": "Cmcm", "property": "the gap, split-off energies, and Rashba and valley splittings of an insulator", "method": {"name": "a study of the band edges with spin–orbit coupling, starting from the crystal as relaxed in r²SCAN", "program": "dft", "settings": {"functional": "r2SCAN"}, "run_in": "r²SCAN with spin–orbit coupling", "as_run": ["The DFT code calculated the crystal again in r²SCAN with spin–orbit coupling, self-consistently and with no atom moved."], "in_general": "The DFT code finds the band edges self-consistently with spin–orbit coupling, on the ground state's structure. A Rashba or other linear coefficient is half the slope at which the spins' branches part, from where time reversal joins them. In r²SCAN, split-off energies lie typically 5% under the measurements in Carrier and Wei (arXiv:cond-mat/0403409). One giant Rashba splitting matches Sakano's photoemission (arXiv:1205.3005). The gaps are too narrow. The DFT code gives the levels and spins. Our own scripts take their differences and slopes, and take the crystal field out of a split-off energy by Hopfield's model."}, "notes": ["The DFT code calculated the crystal again in r²SCAN with spin–orbit coupling, self-consistently and with no atom moved.", "The crystal has an inversion, which with time reversal keeps every level twofold, so no band's spins are split."], "values": {"band_gap_with_spin–orbit_coupling_in_r²SCAN_in_eV": 0.87, "split-off_energy_of_the_valence_edge_in_r²SCAN_in_eV": null, "spin_splitting_at_the_valence_edge_in_r²SCAN_in_meV": 0, "linear_coefficient_of_the_valence_edge's_spin_splitting_in_r²SCAN_in_eV_Å": 0, "share_of_Rashba's_pattern_in_the_valence_edge's_spins_in_r²SCAN_in_%": 0, "share_of_the_valence_edge's_spins_on_one_axis_in_r²SCAN_in_%": null, "overall_share_of_the_valence_edge's_spins_on_one_axis_in_r²SCAN_in_%": null, "split-off_energy_of_the_conduction_edge_in_r²SCAN_in_eV": null, "spin_splitting_at_the_conduction_edge_in_r²SCAN_in_meV": 0, "linear_coefficient_of_the_conduction_edge's_spin_splitting_in_r²SCAN_in_eV_Å": 0, "share_of_Rashba's_pattern_in_the_conduction_edge's_spins_in_r²SCAN_in_%": 0, "share_of_the_conduction_edge's_spins_on_one_axis_in_r²SCAN_in_%": null, "overall_share_of_the_conduction_edge's_spins_on_one_axis_in_r²SCAN_in_%": null, "valley_splitting_of_the_valence_edge_in_r²SCAN_in_meV": 0}, "structure": {"cell": {"a": 3.786, "b": 15.514, "c": 9.86}, "sites": [["Cs", "4c", 0, 0.258, 0.25], ["Cu", "4c", 0, 0.5338, 0.25], ["Zr", "4a", 0, 0, 0], ["S", "4c", 0, 0.9459, 0.25], ["S", "8f", 0, 0.3901, 0.5521]], "relaxed_in": "r²SCAN", "starting_structure": "a calculated one from the Alexandria database"}, "notes_on_the_results": {"notes": ["Band gap with the coupling: 0.87 eV, direct, at Γ, against 0.87 eV without it.", "Without the coupling, neither edge is a threefold level that lies clear of the other bands, so no split-off energy is given."]}, "run_times": {"this_calculation": ["r²SCAN+SOC single point with band energies (12 atoms, 81 k-points, with a search for the band edges over many further k-points): 13 s on 16 vCPUs (AMD EPYC)."]}}